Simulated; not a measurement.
{"formula": "BiGa2BO6", "space_group": "C2/c", "property": "Seebeck coefficient against doping and temperature", "of": {"carriers": "holes"}, "method": {"name": "Boltzmann equation at a constant relaxation time, on HSE06's bands with spin–orbit coupling, as our own script fitted them to its levels and r²SCAN's", "program": "The DFT code and BoltzTraP2 26.3.1", "known_error": "In our only tests with gaps over 1 eV in r²SCAN, on three oxides and TiCoSb, whose gaps reach 2.2 eV, it fell short of all 14 measured coefficients, typically by a third."}, "notes": ["BoltzTraP2 interpolated the bands from 171 k-points that symmetry leaves distinct, and misses further points near the edges by about 1 meV.", "Each mass is that of one parabolic band with as many holes and the same conductivity or Seebeck coefficient.", "The values without an axis are for grains of all orientations side by side. In so low a symmetry the axes are the conductivity's principal ones, which are found anew at each doping and temperature.", "While one sign of carrier conducts, the coefficient depends on how the relaxation time changes with energy, and not on its length. The second set of values has scattering in proportion to the density of states, which in doped crystals missed measurements by more, nearly always falling short, and sometimes had the wrong sign.", "The highest power factor is sought among the dopings of 10¹⁷ to 10²¹ per cm³ that give the coefficient the carriers' own sign, and leave the Fermi level within 0.5 eV of the gap.", "Doping only moves the Fermi level in the static crystal's bands, which is crude at 10²¹ per cm³. Phonon drag and polarons are left out, and whether the crystal can be so doped or so heated isn't calculated.", "The remaining notes are on the crystal's structure and ground state.", "With spin–orbit coupling a gap in r²SCAN is usually too narrow, so it needn't be nearer the real one than the gap without."], "values": {"net_doping_per_cm3": [1e+18, 1e+19, 1e+20, 1e+21], "seebeck_coefficient_microvolt_per_K": {"300 K": [634, 436, 242, 82], "600 K": [713, 515, 318, 130], "900 K": [752, 553, 355, 160]}, "seebeck_coefficient_with_scattering_by_density_of_states_microvolt_per_K": {"300 K": [592, 394, 201, 40], "600 K": [665, 467, 270, 84], "900 K": [711, 513, 315, 125]}, "seebeck_coefficient_by_axis_microvolt_per_K": {"best conducting": {"300 K": [625, 427, 233, 84], "600 K": [704, 506, 309, 127], "900 K": [749, 550, 353, 162]}, "second": {"300 K": [638, 440, 245, 73], "600 K": [714, 516, 318, 124], "900 K": [744, 546, 347, 148]}, "third": {"300 K": [671, 472, 276, 108], "600 K": [749, 551, 353, 160], "900 K": [786, 588, 389, 191]}}, "conductivity_over_relaxation_time_1e18_per_ohm_m_s": {"300 K": [0.013, 0.13, 1.2, 11], "600 K": [0.01, 0.1, 1.0, 8.9], "900 K": [0.0083, 0.083, 0.82, 7.1]}, "conductivity_over_relaxation_time_by_axis_1e18_per_ohm_m_s": {"best conducting": {"300 K": [0.019, 0.19, 1.8, 14], "600 K": [0.014, 0.14, 1.4, 12], "900 K": [0.011, 0.11, 1.1, 9.3]}, "second": {"300 K": [0.016, 0.16, 1.6, 14], "600 K": [0.013, 0.13, 1.3, 11], "900 K": [0.011, 0.11, 1.0, 9.0]}, "third": {"300 K": [0.0031, 0.031, 0.32, 3.9], "600 K": [0.0035, 0.035, 0.35, 3.6], "900 K": [0.0033, 0.033, 0.33, 3.1]}}, "fermi_level_below_the_valence_band_top_eV": {"300 K": [-0.13, -0.07, -0.01, 0.1], "600 K": [-0.32, -0.2, -0.07, 0.08], "900 K": [-0.53, -0.35, -0.17, 0.04]}, "conductivity_mass_in_electron_masses": {"300 K": [2.2, 2.3, 2.3, 2.6], "600 K": [2.7, 2.7, 2.7, 3.2], "900 K": [3.4, 3.4, 3.5, 4.0]}, "seebeck_mass_in_electron_masses": {"300 K": [3.0, 3.0, 3.0, 2.9], "600 K": [2.7, 2.7, 2.7, 2.5], "900 K": [2.5, 2.5, 2.4, 2.2]}, "highest_power_factor_over_relaxation_time_1e10_W_per_m_K2_s": {"300 K": 8.8, "600 K": 16, "900 K": 19}, "doping_at_that_power_factor_per_cm3": {"300 K": 3e+20, "600 K": 6e+20, "900 K": 7e+20}, "seebeck_coefficient_at_that_power_factor_microvolt_per_K": {"300 K": 153, "600 K": 175, "900 K": 189}, "gap_of_these_bands_eV": 3.91}, "structure": {"cell": {"a": 10.525, "b": 8.685, "c": 6.043, "beta": 118.98}, "sites": [["Bi", "4e", 0, 0.1874, 0.25], ["Ga", "8f", 0.2026, 0.4325, 0.1399], ["B", "4e", 0, 0.8187, 0.25], ["O", "8f", 0.0853, 0.2694, 0.9799], ["O", "8f", 0.0987, 0.0841, 0.6978], ["O", "8f", 0.1662, 0.4106, 0.4136]], "relaxed_in": "r²SCAN", "starting_structure": "a calculated one from the Alexandria database"}, "ground_state": {"method": "r²SCAN", "program": "dft", "energy_above_hull_meV_per_atom": 83, "magnetic_order": "none"}, "notes_on_the_results": {"notes": ["The bands are r²SCAN's, corrected by a fit to HSE06's own levels at 38 k-points. Near the edges the fit misses a point that is left out of it by about 2 meV, on average.", "The bands have a gap of 3.91 eV, against a gap of 3.17 eV in r²SCAN with spin–orbit coupling.", "Within 0.3 eV of their top, the valence bands have maxima at the zone-boundary point k = (1, 0, 0) (one valley). Here k is in the reciprocal axes of the conventional cell. Valleys with a barrier of under 15 meV between them count as one.", "The remaining notes are on the crystal's structure and ground state.", "Without spin–orbit coupling, a wide gap in r²SCAN of an oxide of Bi is typically within about 10% of the measured edge of absorption."]}, "run_times": {"this_property": ["r²SCAN+SOC single point with band energies, 4 runs (20 atoms, 45 k-points): from 22 s (bands at 8 k-points) to 59 s (bands at 80 k-points) on 16 vCPUs (Intel Xeon), summing to 2.9 min.", "Gaussian-process model of a hybrid's correction to the bands, 3 runs: 2 s each on 4 vCPUs (AMD EPYC), summing to 6 s.", "HSE06+SOC single point with band energies, 3 runs (20 atoms, 18 k-points, light settings): from 66 s (bands at 9 k-points) to 3.9 min (bands at 12 k-points) on 16 vCPUs, summing to 8.7 min.", "BoltzTraP2, band interpolation and Boltzmann transport (20 atoms, 9 bands, 171 irreducible k-points): 4 s on 4 vCPUs (AMD EPYC).", "BoltzTraP2, band interpolation and search for valleys (20 atoms, 9 bands, 171 irreducible k-points): 2 s on 4 vCPUs (AMD EPYC).", "Together these used 3.1 vCPU-hours."]}}